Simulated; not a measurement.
{"formula": "Mo2Ni3Si", "space_group": "P6_3/mmc", "property": "plasma frequency and Fermi velocity", "method": {"name": "r²SCAN", "program": "The DFT code and BoltzTraP2 26.3.1", "known_error": "In our tests on 28 metals, its plasma frequencies missed the measured ones by 13% in the median and were mostly too high, most of all in the magnets Fe and FeSn, at 1.7 and 2.6 times the measured."}, "notes": ["BoltzTraP2 interpolated the bands from 4654 irreducible k-points. The sums over the Fermi surface are at 300 K, without spin–orbit coupling. The plasma frequency is Drude's, unscreened. All electrons are taken to have one mean free path λ, which isn't calculated. Correlations that make electrons heavier are left out.", "These are the figures of the magnetic order that is given, and can change much with that order."], "caution": "The crystal's structure or ground state is in some doubt; see the notes after the results.", "structure": {"cell": {"a": 4.725, "c": 7.468}, "sites": [["Mo", "4f", "1/3", "2/3", 0.0661], ["Ni", "6h", 0.8304, 0.6608, 0.25], ["Si", "2a", 0, 0, 0]], "relaxed_in": "r²SCAN", "starting_structure": "a calculated one from the Materials Project"}, "values": {"plasma_frequency_eV": 2.07, "rms_fermi_velocity_1e5_m_per_s": 1.59, "resistivity_times_mean_free_path_1e-16_ohm_m2": 20.2, "lowest_plasma_frequency_eV": 1.97, "highest_plasma_frequency_eV": 2.12, "resistivity_times_mean_free_path_along_best_axis_1e-16_ohm_m2": 19.3, "resistivity_times_mean_free_path_along_worst_axis_1e-16_ohm_m2": 22.3}, "ground_state": {"method": "r²SCAN", "program": "dft", "energy_above_hull_meV_per_atom": 7, "magnetic_order": "antiferromagnetic", "kind_of_order_is_decided_in_this_method": false}, "notes_on_the_results": {"notes": ["The plasma frequency is 2.12 eV in the ab plane and 1.97 along c, with a root mean square of 2.07. On their own k-mesh, these sums have 0.78 states per eV and atom at the Fermi level.", "The resistivity times λ is 19.3 × 10⁻¹⁶ Ω m² in the ab plane and 22.3 along c, with a harmonic mean of 20.2.", "The remaining notes are on the crystal's structure and ground state.", "The crystal lies 7 meV per atom above another structure of this formula, one from our own calculations in space group R-3m.", "The magnetic order is undecided, since the lowest states are too close to rank with confidence. DFT often gives a metal weak moments that the real one lacks, so this one's may not be real."]}, "run_times": {"this_property": ["r²SCAN single point with band energies, 41 runs (24 atoms, 484 k-points, spin-polarised): from 33 s (bands at 50 k-points) to 2.1 min (bands at 259 k-points) on 16 vCPUs (AMD EPYC), summing to 60 min.", "BoltzTraP2, band interpolation and Boltzmann transport, 5 runs (24 atoms): from 5 s (26 bands, 50 irreducible k-points) to 22 s (28 bands, 1,668 irreducible k-points) on 4 vCPUs (AMD EPYC), summing to 45 s.", "BoltzTraP2, band interpolation and Boltzmann transport (24 atoms, 28 bands, 4,654 irreducible k-points): 1.8 min on 32 vCPUs (AMD EPYC).", "Together these used 17 vCPU-hours."]}}